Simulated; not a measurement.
{"formula": "HfNbRh6", "space_group": "P-6m2", "property": "electric field gradients and quadrupole couplings", "method": {"name": "r²SCAN", "program": "dft", "known_error": "In our tests on 74 crystals, 83 quadrupole couplings of various elements lay typically 10% from the measured ones, and within 25% four times in five, though small ones can be far off."}, "notes": ["The gradients are for atoms at rest. Vzz is the tensor's principal value of largest size. A coupling is the size of eQVzz/h, for the isotope's tabulated quadrupole moment Q (Stone, IAEA, INDC(NDS)-0833, 2021). A site's number counts its element's sites in the structure's order.", "Spin–orbit coupling is left out, which can move the gradients at and beside Hf. In our tests it moved some heavy elements' by next to nothing, and Bi's in Bi₂Se₃ by over half."], "caution": "Some of these results are doubtful; see the notes after them.", "structure": {"cell": {"a": 5.547, "c": 4.432}, "sites": [["Hf", "1a", 0, 0, 0], ["Nb", "1d", "1/3", "2/3", 0.5], ["Rh", "3j", 0.5019, 0.4981, 0], ["Rh", "3k", 0.8287, 0.1713, 0.5]], "relaxed_in": "r²SCAN", "starting_structure": "a calculated one from the Alexandria database"}, "values": {"sites": {"Hf": {"Vzz_1e21_V_per_m2": -2.54, "asymmetry": 0.0, "isotope": "177Hf", "quadrupole_coupling_size_MHz": 207, "highest_NQR_line_MHz": 44.3}, "Nb": {"Vzz_1e21_V_per_m2": -1.39, "asymmetry": 0.0, "Vzz_axis": "along c", "isotope": "93Nb", "quadrupole_coupling_size_MHz": 10.7, "highest_NQR_line_MHz": 1.79}, "Rh1": {"Vzz_1e21_V_per_m2": 2.74, "asymmetry": 0.0}, "Rh2": {"Vzz_1e21_V_per_m2": 3.22, "asymmetry": 0.22}}}, "ground_state": {"method": "r²SCAN", "program": "dft", "energy_above_hull_meV_per_atom": 41, "magnetic_order": "none"}, "notes_on_the_results": {"notes": ["By Löwdin's projections, Nb's d orbitals hold 4.10 electrons, and dxy + dx²−y² − (dxz + dyz)/2 − dz² is −0.01, with z along the axis of Vzz. These counts move charge from anions to cations, so they compare only between sites with like neighbours, and to about 0.03 electron. A positive imbalance makes Vzz more positive, but uneven p orbitals, which aren't counted, often outweigh it.", "At Hf, Rh1 and Rh2, a coarser mesh of k-points may change the gradient by up to a quarter, or by 0.04 × 10²¹ V/m² where it is small.", "The remaining notes are on the crystal's structure and ground state.", "The crystal lies 41 meV per atom above another structure of this formula, one built by analogy with a form of HfNbIr₆, in space group P4/mmm."]}, "run_times": {"this_property": ["r²SCAN single point with electric field gradients (8 atoms, 4,275 k-points): 16 s on 16 vCPUs (AMD EPYC).", "r²SCAN single point with electric field gradients (8 atoms, 2,016 k-points): 28 s on 4 vCPUs (AMD EPYC).", "r²SCAN single point (8 atoms, 891 k-points): 18 s on 4 vCPUs (AMD EPYC).", "Together these used 7.3 vCPU-minutes."]}}